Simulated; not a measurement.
{"formula": "K2Sb2TeSe3", "space_group": "P1", "property": "electric field gradients and quadrupole couplings", "method": {"name": "r²SCAN+rVV10", "program": "dft", "known_error": "In our tests on 74 crystals, 83 quadrupole couplings of various elements lay typically 10% from the measured ones, and within 25% four times in five, though small ones can be far off."}, "notes": ["The gradients are for atoms at rest. Vzz is the tensor's principal value of largest size. A coupling is the size of eQVzz/h, for the isotope's tabulated quadrupole moment Q (Stone, IAEA, INDC(NDS)-0833, 2021). A site's number counts its element's sites in the structure's order.", "Spin–orbit coupling is left out, which can move the gradients at and beside Sb and Te. In our tests it moved some heavy elements' by next to nothing, and Bi's in Bi₂Se₃ by over half.", "The remaining notes are on the crystal's structure and ground state.", "The gap in r²SCAN+rVV10 is typically 20 to 30% too narrow, by our tests."], "caution": "Some of these results are doubtful; see the notes after them.", "values": {"sites": {"K1": {"Vzz_1e21_V_per_m2": 1.01, "asymmetry": 0.5, "isotope": "39K", "quadrupole_coupling_size_MHz": 1.48, "highest_NQR_line_MHz": 0.769}, "K2": {"Vzz_1e21_V_per_m2": 1.83, "asymmetry": 0.17, "isotope": "39K", "quadrupole_coupling_size_MHz": 2.67, "highest_NQR_line_MHz": 1.34}, "Sb1": {"Vzz_1e21_V_per_m2": -19.6, "asymmetry": 0.63, "Vzz_axis": "at 50° to its shortest bond (to Se)", "isotope": "121Sb", "quadrupole_coupling_size_MHz": 258, "highest_NQR_line_MHz": 72.5}, "Sb2": {"Vzz_1e21_V_per_m2": -18.6, "asymmetry": 0.95, "Vzz_axis": "at 50° to its shortest bond (to Se)", "isotope": "121Sb", "quadrupole_coupling_size_MHz": 245, "highest_NQR_line_MHz": 65.3}, "Te": {"Vzz_1e21_V_per_m2": 43.4, "asymmetry": 0.95}, "Se1": {"Vzz_1e21_V_per_m2": 27.6, "asymmetry": 0.98}, "Se2": {"Vzz_1e21_V_per_m2": 29.6, "asymmetry": 0.77}, "Se3": {"Vzz_1e21_V_per_m2": 28.3, "asymmetry": 0.82}}}, "structure": {"cell": {"a": 6.496, "b": 6.709, "c": 7.331, "alpha": 113.27, "beta": 108.16, "gamma": 93.73}, "sites": [["K", "1a", 0, 0, 0], ["K", "1a", 0.3014, 0.7066, 0.4965], ["Sb", "1a", 0.5766, 0.4582, 0.0351], ["Sb", "1a", 0.7418, 0.272, 0.5069], ["Te", "1a", 0.3274, 0.2303, 0.5499], ["Se", "1a", 0.5228, 0.0788, 0.0461], ["Se", "1a", 0.7992, 0.6493, 0.4971], ["Se", "1a", 0.9461, 0.4856, 0.9753]], "relaxed_in": "r²SCAN+rVV10", "starting_structure": "a calculated one from the Open Quantum Materials Database"}, "ground_state": {"method": "r²SCAN+rVV10", "program": "dft", "energy_above_hull_meV_per_atom": 18, "magnetic_order": "none"}, "notes_on_the_results": {"notes": ["By Löwdin's projections, Sb1's p orbital along the axis of Vzz holds 1.00 electrons, and the two across it 0.81 each on average; Sb2's p orbital along the axis of Vzz holds 1.01 electrons, and the two across it 0.82 each on average. These counts move charge from anions to cations, so they compare only between sites with like neighbours, and to about 0.03 electron. In our tests an imbalance of under 0.2 electron followed the gradient poorly.", "Where the asymmetry is near 1, Vzz's sign and axis say little."]}, "run_times": {"this_property": ["r²SCAN+rVV10 single point with electric field gradients (8 atoms, 150 k-points): 23 s on 16 vCPUs (Intel Xeon).", "r²SCAN+rVV10 single point (8 atoms, 150 k-points): 21 s on 16 vCPUs (Intel Xeon).", "Together these used 12 vCPU-minutes."]}}